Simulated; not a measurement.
{"formula": "K2CeCoO4", "space_group": "I-4", "property": "effective masses", "method": {"name": "r²SCAN+U without spin–orbit coupling or phonons, as the bare bands' conductivity masses, averaged over each edge's carriers at 300 K", "program": "The DFT code and BoltzTraP2 26.3.1"}, "notes": ["A carrier's mass is the harmonic mean over directions.", "The distance to the next band is the least at one k-point, among the states within 0.1 eV of the edge.", "The moments are held in their order, which a real crystal may have lost at 300 K. Another order, even of nearly the same energy, can halve or double a heavy mass.", "Values are capped at 50 mₑ. A heavier mass is only rough, and the interpolation's noise can make it far too light.", "These masses can depend strongly on the U, and with the same U two codes differed by a quarter in one of our tests. Real carriers in such a crystal may hop as small polarons, which are left out.", "The remaining notes are on the crystal's structure and ground state.", "In our tests on oxides, the gap in r²SCAN with a U missed measured ones by 0.5 eV on average, and was about as often too wide as too narrow.", "r²SCAN+U can choose the wrong magnetic order, or give one to a crystal that really has none."], "caution": "Some of these results are doubtful; see the notes after them.", "values": {"electron_mass_mₑ": "over 50", "electron_masses_by_direction_mₑ": {"in the ab plane": "over 50", "along c": "over 50"}, "electron_density_of_states_mass_mₑ": "over 50", "distance_to_the_next_conduction_band_of_its_spin_eV": 0.0, "hole_mass_mₑ": 4.5, "hole_masses_by_direction_mₑ": {"in the ab plane": 3.9, "along c": 6.7}, "hole_density_of_states_mass_mₑ": 3.7, "effective_density_of_valence_states_at_300_K_per_cm3": 1.8e+20, "distance_to_the_next_valence_band_of_its_spin_eV": 0.11}, "structure": {"cell": {"a": 6.051, "c": 7.578}, "sites": [["K", "2a", 0, 0, 0], ["K", "2c", 0, 0.5, 0.25], ["Ce", "2b", 0, 0, 0.5], ["Co", "2d", 0, 0.5, 0.75], ["O", "8g", 0.1658, 0.2546, 0.64]], "relaxed_in": "r²SCAN+U (U = 1 eV on Ce and 2.3 eV on Co)", "starting_structure": "a calculated one from the Alexandria database"}, "ground_state": {"method": "r²SCAN+U", "program": "dft", "energy_above_hull_meV_per_atom": 130, "magnetic_order": "antiferromagnetic"}, "notes_on_the_results": {"notes": ["Electrons: 700 mₑ in the ab plane and 460 along c, with a harmonic mean of 600. Their density-of-states mass, with all bands and valleys, is 70 mₑ. At the edge's own wavevector, the next band of its spin lies 0.01 eV higher. Among the states within 0.1 eV of the edge, that vertical distance falls to zero.", "HSE06 puts a band edge in another valley, so the masses may differ from these.", "The gap of these bands, 1.57 eV, is well under HSE06's, 2.77, but HSE06 can overstate the gaps of such compounds, so either may be the nearer.", "The conduction band may be cerium's 4f, which r²SCAN misplaces.", "The magnetic cell is twice as large as the crystal's primitive cell. That folds the bands, so the next band can be the same one, brought from another wavevector."], "on_the_method": {"known_error": "We have no test on magnets or on bands as narrow as its electrons' and holes', whose masses depend strongly on the functional and the U, and whose real carriers often hop as small polarons."}}, "run_times": {"this_property": ["r²SCAN+U single point with band energies, 5 runs (16 atoms, 144 k-points, spin-polarised): from 28 s (bands at 35 k-points) to 4.2 min (bands at 320 k-points) on 16 vCPUs, summing to 9.7 min.", "BoltzTraP2, band interpolation and Boltzmann transport (16 atoms, 32 bands, 112 irreducible k-points): 10 s on 4 vCPUs (Intel Xeon).", "Together these used 2.6 vCPU-hours."]}}